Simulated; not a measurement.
{"formula": "YIrSn2", "space_group": "Cmcm", "property": "orbital make-up of the electronic states", "method": {"name": "r²SCAN, with Löwdin's projections of the states", "program": "our DFT code", "known_error": "In our tests on 61 crystals, our DFT code and VASP agreed within 0.05 eV on a centre and 1 point on a share nine times in ten, but another choice of orbitals often changes a share by 10 to 60% of itself, and typically moves a centre by 0.1 eV, or by 0.3 for an early metal's d and 0.7 for a metal's p."}, "notes": ["Our DFT code projects the states on free atoms' orbitals, made orthogonal by Löwdin's method, and our own script averages over energy, so counts and shares are approximate.", "A shell's centre is the mean energy of the middle 80% of its filled states, over all its element's atoms, and its marks are the means around their 10% and 90% points. Its count includes its share of the bonds, so a formally empty shell has one too.", "Energies are from the Fermi level, and states are counted down to −12 eV, or −17 for Y 4d, Sn 5s and Sn 5p. A shell may have gaps between its marks, so its centre is a mean and needn't be a level. Weight in a distant band can pull a mark far out, and the centre too.", "Densities of states are of both spins, and are converged to about 5%, except beside narrow peaks and in dips. Those at the Fermi level are averaged over about 0.1 eV, so beside a steep edge they take in its tail.", "The rest of the states lies in shells that aren't named, such as most elements' outer s, or in no orbital, as between the atoms. Most metals' empty p shells aren't projected on, so their neighbours' counts and shares take in part of that weight.", "The d shell of Y is wide enough to take in part of the neighbours' states, so its weight in the filled states and at the Fermi level can be too high.", "These states are calculated without spin–orbit coupling, which would split Ir 5d and Sn 5p."], "structure": {"cell": {"a": 4.384, "b": 10.763, "c": 7.409}, "sites": [["Y", "4c", 0, 0.0736, 0.25], ["Ir", "4c", 0, 0.7973, 0.25], ["Sn", "8f", 0, 0.3596, 0.0434]], "relaxed_in": "r²SCAN", "starting_structure": "a calculated one from the Alexandria database"}, "values": {"filled_shells": {"Y 4d": {"electrons_per_atom": 2.1, "centre_eV": -3.01, "lower_mark_eV": -7.8, "upper_mark_eV": -0.6}, "Ir 5d": {"electrons_per_atom": 8.2, "centre_eV": -3.1, "lower_mark_eV": -5.0, "upper_mark_eV": -1.5}, "Sn 5s": {"electrons_per_atom": 1.3, "centre_eV": -8.3, "lower_mark_eV": -10.6, "upper_mark_eV": -3.3}, "Sn 5p": {"electrons_per_atom": 2.7, "centre_eV": -3.86, "lower_mark_eV": -7.6, "upper_mark_eV": -1.2}}, "states_at_the_fermi_level_per_eV_per_atom": 0.41, "mean_states_per_eV_per_atom_in_ranges_from_the_fermi_level": {"−1.5 to 0 eV": 0.4, "−0.3 to 0 eV": 0.34, "0 to 0.3 eV": 0.41, "0 to 1.5 eV": 0.58}, "shares_at_the_fermi_level_percent": {"Y 4d": 29, "Ir 5d": 29, "Sn 5p": 24, "Sn 5s": 12, "the rest": 6}, "states_at_the_fermi_level_per_eV_per_atom_of_its_element": {"Y 4d": 0.49, "Ir 5d": 0.48, "Sn 5s": 0.099, "Sn 5p": 0.2}}, "ground_state": {"method": "r²SCAN", "program": "our DFT code", "energy_above_hull_meV_per_atom": 33, "magnetic_order": "none"}, "notes_on_the_results": {"notes": ["Within 1.5 eV of the Fermi level the density of states, per eV and atom and averaged over about 0.1 eV, is highest (0.90) at +1.20 eV. Within 1.5 eV of the Fermi level it is lowest (0.21) at −0.35 eV."]}, "run_times": {"this_property": ["Our DFT code, r²SCAN single point with density of states (8 atoms, 405 k-points, 2,304-point k-mesh for the density of states): 42 s on 16 vCPUs (Intel Xeon)."]}}